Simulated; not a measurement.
{"formula": "ZnSc2VO6", "space_group": "P1", "property": "electric field gradients and quadrupole couplings", "method": {"name": "r²SCAN+U (U = 1 eV on V)", "program": "dft", "known_error": "In our tests on 74 crystals, none a known magnet or with a U, 83 quadrupole couplings lay typically 10% from the measured ones, but small ones can be far off, and in four salts with nearly degenerate d orbitals Fe's Mössbauer splittings were mostly 1.6 to 3 times too large."}, "notes": ["The gradients are for atoms at rest. Vzz is the tensor's principal value of largest size. A coupling is the size of eQVzz/h, for the isotope's tabulated quadrupole moment Q (Stone, IAEA, INDC(NDS)-0833, 2021). A site's number counts its element's sites in the structure's order.", "The gradients are those of the magnetic state, whose order, uneven filling of the orbitals or slight distortion can give a site a gradient or an asymmetry that the structure's symmetry forbids. Where it makes a site's atoms differ, the largest is given. An NQR line leaves out the hyperfine field of that order, which would split it.", "The remaining notes are on the crystal's structure and ground state.", "r²SCAN+U can choose the wrong magnetic order, or give one to a crystal that really has none.", "A U can give moments to a compound with one d electron that really has none, as it does the metal SrVO₃, and VO₂, whose ions really pair."], "caution": "The crystal's structure or ground state is in some doubt; see the notes after the results.", "structure": {"cell": {"a": 5.155, "b": 5.199, "c": 5.548, "alpha": 91.34, "beta": 117.37, "gamma": 119.05}, "sites": [["Zn", "1a", 0, 0, 0], ["Sc", "1a", 0.4538, 0.2141, 0.6668], ["Sc", "1a", 0.467, 0.7329, 0.1753], ["V", "1a", 0.0479, 0.5213, 0.5556], ["O", "1a", 0.2429, 0.7928, 0.3738], ["O", "1a", 0.2501, 0.9145, 0.8585], ["O", "1a", 0.5307, 0.6151, 0.8437], ["O", "1a", 0.6171, 0.4392, 0.3787], ["O", "1a", 0.9596, 0.3259, 0.8484], ["O", "1a", 0.9642, 0.1485, 0.358]], "relaxed_in": "r²SCAN+U (U = 1 eV on V)", "starting_structure": "a calculated one from the Alexandria database"}, "values": {"sites": {"Zn": {"Vzz_1e21_V_per_m2": 6.16, "asymmetry": 0.04, "isotope": "67Zn", "quadrupole_coupling_size_MHz": 18.2, "highest_NQR_line_MHz": 5.45}, "Sc1": {"Vzz_1e21_V_per_m2": 2.75, "asymmetry": 0.38, "isotope": "45Sc", "quadrupole_coupling_size_MHz": 14.7, "highest_NQR_line_MHz": 3.09}, "Sc2": {"Vzz_1e21_V_per_m2": -2.33, "asymmetry": 0.42, "isotope": "45Sc", "quadrupole_coupling_size_MHz": 12.4, "highest_NQR_line_MHz": 2.61}, "V": {"Vzz_1e21_V_per_m2": 6.27, "asymmetry": 0.24, "Vzz_axis": "at 17° to its shortest bond (to O)", "isotope": "51V", "quadrupole_coupling_size_MHz": 7.88, "highest_NQR_line_MHz": 1.68}, "O1": {"Vzz_1e21_V_per_m2": 3.69, "asymmetry": 0.53, "isotope": "17O", "quadrupole_coupling_size_MHz": 2.28, "highest_NQR_line_MHz": 0.652}, "O2": {"Vzz_1e21_V_per_m2": 4.92, "asymmetry": 0.06, "isotope": "17O", "quadrupole_coupling_size_MHz": 3.05, "highest_NQR_line_MHz": 0.913}, "O3": {"Vzz_1e21_V_per_m2": 4.38, "asymmetry": 0.26, "isotope": "17O", "quadrupole_coupling_size_MHz": 2.71, "highest_NQR_line_MHz": 0.802}, "O4": {"Vzz_1e21_V_per_m2": -1.67, "asymmetry": 0.56, "isotope": "17O", "quadrupole_coupling_size_MHz": 1.03, "highest_NQR_line_MHz": 0.294}, "O5": {"Vzz_1e21_V_per_m2": 4.76, "asymmetry": 0.32, "isotope": "17O", "quadrupole_coupling_size_MHz": 2.94, "highest_NQR_line_MHz": 0.866}, "O6": {"Vzz_1e21_V_per_m2": 3.88, "asymmetry": 0.73, "isotope": "17O", "quadrupole_coupling_size_MHz": 2.4, "highest_NQR_line_MHz": 0.665}}}, "ground_state": {"method": "r²SCAN+U", "program": "dft", "energy_above_hull_meV_per_atom": 45, "magnetic_order": "ferromagnetic"}, "notes_on_the_results": {"notes": ["By Löwdin's projections, V's d orbitals hold 3.16 electrons, and dxy + dx²−y² − (dxz + dyz)/2 − dz² is +0.57, with z along the axis of Vzz. These counts move charge from anions to cations, so they compare only between sites with like neighbours, and to about 0.03 electron. A positive imbalance makes Vzz more positive, but uneven p orbitals, which aren't counted, often outweigh it.", "The remaining notes are on the crystal's structure and ground state.", "The electrons with a U may settle in several states, and this is the lowest that a search found in this cell."]}, "run_times": {"this_property": ["r²SCAN+U single point with electric field gradients (10 atoms, 384 k-points, spin-polarised): 37 s on 16 vCPUs (AMD EPYC).", "r²SCAN+U single point (10 atoms, 384 k-points, spin-polarised): 54 s on 16 vCPUs (AMD EPYC).", "Together these used 24 vCPU-minutes."]}}